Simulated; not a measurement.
{"title": "Diffusion of Cd through ZrB₂, by Zr vacancies", "series": ["Cd in conducting borides, oxides and phosphides, on a metal's site", "Guests in ZrB₂, on the Zr site"], "method": "Plane-wave PAW DFT in our DFT code, in a neutral periodic cell of the ideal crystal, of fixed size, at 0 K, with no zero-point energy or spin–orbit coupling. The learned potential PET-OMat-S 1.0 proposed starting structures, and gives none of the values. r²SCAN relaxed them with quicker settings: a 2×2×2 k-mesh, a smearing of 0.2 eV, coarser grids, larger cores for a host's late metals, and plane waves that fade out around 390 eV. r²SCAN's energies are single points at those structures, on a 5×5×5 mesh (interpolated from a coarser one) with that cutoff at 390 eV and a search for lower electronic and magnetic states, and are extrapolated from a smearing of 0.1 eV to none. PBEsol, RPBE and optB86b-vdW gave single points on the coarse mesh, with spin only where r²SCAN has moments and with those structures stretched to each one's own lattice, and take r²SCAN's correction for the mesh.", "search": "The potential found 9 forms and tried 62 paths between them. r²SCAN then made 10 relaxations, screened the saddles that could matter by single points, and made 4 climbing-image elastic bands, from bent starts. No saddle's vibrations were calculated. The search allows one vacancy, within 5.8 Å of the guest, and at most one host atom on a wrong site, so it leaves out clusters of vacancies. This is diffusion through the perfect lattice, while in a real film grain boundaries are often much faster.", "definitions": "The migration barrier is the highest saddle of the lowest path found on which the guest can travel without end, over the defect's lowest form. The pair has to travel as a whole, so the vacancy must also get round the guest, or leave it and come back. A binding energy is positive where the two attract. The activation energies are the highest saddle over the lone guest on its site, with and without the cost of making the vacancy, and hold at low temperature while few guests are paired. But where a vacancy costs less than the binding energy, most guests on these sites are paired in equilibrium, so the one with equilibrium vacancies counts from the pair, and equals the migration barrier. Clusters aren't allowed for. A guest that prefers another sort of site has to pay that difference too. A removed host atom goes to a reservoir at either of two limits. Each is where the host meets that pure element (hexagonal close-packed Zr; α-rhombohedral B) or, if that comes first, where the other element's vacancies cost nothing. Each method has its own limits, which are named as in r²SCAN. These are outer bounds, which ignore antisites, the host's other compounds and any that the guest would form. A relaxation volume is by how much the defect would swell the crystal at a fixed shape (which the bulk modulus also assumes), and directions are on the conventional cell's three axes.", "known_errors": "Against measurements, the main method's activation energies with equilibrium vacancies, taken at a pure element's chemical potential or midway between the two and not at these records' narrower limits, were 51% off on average (2.25 eV, and at worst 101% too high, for Mo in MoSi₂) for 10 cases in TiC, ZrC, NbC, NiAl, MoSi₂, TiSi₂, CoSi₂ and TiN, and 9 were too high. That misses our mark for the values. The other functionals erred alike. The cell's size and the search's limits explain a part. The rest, which wasn't tested, is probably that real samples are off stoichiometry, and diffuse by clusters of defects or along boundaries. So diffusion in a real film may be many decades faster. The barrier wasn't checked apart from the other terms. In tests, a final mesh 1.6 times as dense moved 9 barriers by 0.01 eV on average (0.4% of their size, and 0.03 eV at most), and 21 vacancies' formation energies by 0.03 eV on average (1.4% of their size, and 0.13 eV at most). Cells of twice the size moved 14 barriers by 0.09 eV on average (3.0% of their size, and 0.39 eV at most), and 12 vacancies' formation energies by 0.07 eV on average (2.3% of their size, and 0.29 eV at most). VASP in our DFT code's place moved 7 barriers by 0.01 eV on average (0.3% of their size, and 0.02 eV at most), and 4 vacancies' formation energies by 0.01 eV on average (0.3% of their size, and 0.02 eV at most). The search can miss a lower path or form. Of 53 routes that a test searched again, twice as hard and with other potentials, 4 ended with a saddle or a resting form over 0.1 eV lower, and 2 with one that much higher, by up to 23% of the barrier. Binding energies are less sure in proportion. The denser mesh moved 7 of them by 0.03 eV on average (9% of their size, and 0.06 eV at most), and the larger cells moved 10 by 0.04 eV (10%, and 0.14 eV at most).", "doubts": ["Some of these results are doubtful; see the notes after them."], "host": {"name": "ZrB₂", "structure": "AlB₂ type", "space_group": "P6/mmm (191)", "r²SCAN lattice constants, Å": [3.168, 3.168, 3.551], "r²SCAN bulk modulus, GPa": 243, "supercell": "192 sites, at least 12.67 Å from their images", "formation energy, eV per atom": {"r²SCAN": -1.07, "PBEsol": -1.08, "RPBE": -1.0, "optB86b-vdW": -1.05}, "r²SCAN mean Bader charges, e": {"Zr": 1.65, "B": -0.83}, "r²SCAN chemical potentials, in eV from the pure elements'": {"Zr-rich": {"Zr": 0.0, "B": -1.6}, "B-rich": {"Zr": -3.2, "B": 0.0}}}, "values": {"migration barrier, eV": {"r²SCAN": 5.01, "PBEsol": 5.16, "RPBE": 4.92, "optB86b-vdW": 5.01}, "vacancy's formation energy, eV": {"against pure Zr": {"r²SCAN": 5.22, "PBEsol": 5.71, "RPBE": 5.01, "optB86b-vdW": 5.39}, "Zr-rich": {"r²SCAN": 5.22, "PBEsol": 5.71, "RPBE": 5.01, "optB86b-vdW": 5.39}, "B-rich": {"r²SCAN": 2.02, "PBEsol": 2.47, "RPBE": 2.02, "optB86b-vdW": 2.24}}, "activation energy with equilibrium vacancies, eV": {"Zr-rich": {"r²SCAN": 10.3, "PBEsol": 10.9, "RPBE": 9.95, "optB86b-vdW": 10.43}, "B-rich": {"r²SCAN": 7.1, "PBEsol": 7.65, "RPBE": 6.96, "optB86b-vdW": 7.27}}, "binding energy of the lowest pair, eV": {"r²SCAN": -0.07, "PBEsol": -0.03, "RPBE": -0.02, "optB86b-vdW": -0.02}, "activation energy at a fixed concentration of vacancies, eV": {"r²SCAN": 5.08, "PBEsol": 5.19, "RPBE": 4.94, "optB86b-vdW": 5.04}, "r²SCAN binding energy of a pair 5.49 Å apart, partly with the quicker settings, eV": -0.3, "the path's highest hop that moves the guest": {"in which": "the guest moves 2.68 Å", "its top over the lowest pair, eV": {"r²SCAN": 0.77, "PBEsol": 0.86, "RPBE": 0.8, "optB86b-vdW": 0.82}}, "directions": "That barrier is for travel within the (0 0 1) plane or any equivalent. A vacancy that goes further than 5.8 Å from the guest wasn't tried, and might open more directions at that barrier.", "migration barrier in all three dimensions (an upper bound), eV": {"r²SCAN": 8.47, "PBEsol": 8.69, "RPBE": 8.1, "optB86b-vdW": 8.47}, "agreement": "r²SCAN, PBEsol, RPBE and optB86b-vdW put the migration barrier from 4.92 to 5.16 eV, a spread of 5% of r²SCAN's value."}, "rates": {"about": "Each is log₁₀ of a rate in s⁻¹, as ν exp(−E/kT) with that functional's energy. ν is 5.3 THz, the frequency in a sine-shaped well of the limiting hop's r²SCAN height, length and mass. That leaves out the entropy and the number of equivalent hops, which can add two or more decades, and an error of 0.1 eV is 0.75 decades at 400 °C.", "one pair's passages over the highest saddle": {"100 °C": {"r²SCAN": -55.0, "PBEsol": -57.0, "RPBE": -53.7, "optB86b-vdW": -55.0}, "400 °C": {"r²SCAN": -24.8, "PBEsol": -25.9, "RPBE": -24.1, "optB86b-vdW": -24.8}, "800 °C": {"r²SCAN": -10.8, "PBEsol": -11.5, "RPBE": -10.4, "optB86b-vdW": -10.8}}}, "the lowest form, in r²SCAN": {"form": "The guest is on a site of Zr, 0.24 Å from its centre. Empty site: Zr (2.9 Å from the guest).", "guest's nearest atoms' distances, Å": {"B": [2.47, 2.47, 2.47, 2.47, 2.58, 2.58, 2.58, 2.58, 2.72, 2.72, 2.73, 2.73], "Zr": [3.03, 3.03]}, "guest's Bader charge, e": 0.71, "guest's Bader volume, Å³": 13.9, "guest's moment, μB": 0.0, "relaxation volume, Å³": -1.5, "atoms around the guest (x y z from it, Å)": "B 1.47 -0.73 1.85; B 1.47 -0.73 -1.85; B -0.10 -1.64 1.85; B -0.10 -1.64 -1.85; B -1.69 -0.71 1.82; B -1.69 -0.71 -1.82; B 1.46 1.11 1.82; B 1.46 1.11 -1.82; B -0.12 2.03 -1.81; B -0.12 2.03 1.81; B -1.70 1.12 -1.81; B -1.70 1.12 1.81; Zr 3.02 0.18 0.00; Zr -1.67 -2.53 0.00; Zr -3.26 0.21 0.00; Zr 1.45 2.93 0.00; Zr -1.69 2.92 0.00"}, "the highest saddle, in r²SCAN": {"on a hop in which": "an atom of Zr moves 3.09 Å", "that atom's nearest atoms' distances, Å": {"B": [2.2, 2.2, 2.36, 2.36, 2.76, 2.76, 2.76, 2.76], "Cd": [2.72]}, "guest's nearest atoms' distances, Å": {"B": [2.4, 2.4, 2.49, 2.49, 2.49, 2.49, 2.72, 2.72, 2.72, 2.72, 3.06, 3.06], "Zr": [2.72, 2.89, 2.9, 3.1, 3.1]}, "guest's Bader charge, e": 0.46, "guest's Bader volume, Å³": 13.7, "guest's moment, μB": 0.0, "relaxation volume, Å³": 4.1, "atoms around the guest (x y z from it, Å)": "B 0.00 1.52 1.86; B 0.00 1.52 -1.86; B 1.58 0.56 1.84; B 1.58 0.56 -1.84; B -1.58 0.56 1.84; B -1.58 0.56 -1.84; Zr 0.00 -2.72 0.00; B 1.53 -1.32 1.82; B 1.53 -1.32 -1.82; B -1.54 -1.32 1.82; B -1.54 -1.32 -1.82; Zr -1.59 2.42 0.00; Zr 1.59 2.42 0.00; B 0.00 -2.19 2.14; B 0.00 -2.19 -2.14; Zr 3.07 -0.41 0.00; Zr -3.07 -0.41 0.00"}, "path": {"about": "Energies here are r²SCAN's with the quicker settings, over form A, which is the lowest with the final ones. These hops can be repeated without end, and each round advances the guest by 1.58 Å along [1 1 0] on average.", "forms": {"A": {"energy, eV": 0.0, "form": "The guest is on a site of Zr, 0.24 Å from its centre. Empty site: Zr (2.9 Å from the guest)."}}, "hops": [{"from": "A", "to": "A", "in which": "an atom of Zr moves 3.09 Å", "top, eV": 5.02}, {"from": "A", "to": "A", "in which": "the guest moves 2.68 Å", "top, eV": 0.76}]}, "notes_on_the_results": {"doubts": ["In r²SCAN the guest and a vacancy on the Zr sites still repel by 0.30 eV when 5.49 Å apart. If that comes from the cell's size, that site's solution, binding and activation energies are off by up to as much."]}, "run_times": ["r²SCAN relaxation of the perfect supercell, in our DFT code (192 atoms): 78 s on 16 vCPUs (AMD EPYC).", "r²SCAN single points at the full cutoff, on the fine mesh with a search for lower electronic states, and on the coarse mesh, in our DFT code, 2 runs (191 to 192 atoms): 706 to 953 s each on 16 vCPUs (AMD EPYC, Intel Xeon).", "single points in PBEsol, RPBE, optB86b-vdW, in our DFT code, 2 runs (191 to 192 atoms): 275 to 293 s each on 8 vCPUs (AMD EPYC, Intel Xeon).", "relaxations of a reference crystal or molecule in each functional, in our DFT code, 8 runs (2 to 36 atoms): 6 to 49 s each on 8 vCPUs (AMD EPYC, AMD EPYC 9755, Intel Xeon 6975P-C).", "a search for forms and paths with the learned potential PET-OMat-S 1.0, which only proposes structures (191 atoms): 1,859 s on 8 vCPUs (AMD EPYC).", "a stretch of the search for the lowest path, which is many r²SCAN relaxations and elastic bands, in our DFT code (191 atoms): 113 s on one H100.", "r²SCAN single points at the full cutoff, on the fine mesh with a search for lower electronic states, and on the coarse mesh, in our DFT code, 6 runs (191 to 192 atoms): 30 to 63 s each on one H100.", "single points in PBEsol, RPBE, optB86b-vdW, in our DFT code, 2 runs (191 to 192 atoms): 16 to 30 s each on one H100.", "a search for single sites' forms with the learned potential PET-OMat-S 1.0, which only proposes structures, 2 runs (191 to 192 atoms): 119 to 496 s each on 4 vCPUs (Intel Xeon).", "r²SCAN relaxations of one site, in our DFT code, 2 runs (191 to 192 atoms): 77 to 148 s each on 8 vCPUs (AMD EPYC, AMD EPYC 9755)."]}